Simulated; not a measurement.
{"formula": "Ni3Se4", "space_group": "C2/m", "property": "electric field gradients and quadrupole couplings", "method": {"name": "r²SCAN", "program": "our DFT code", "known_error": "In our tests on 74 crystals, none a known magnet or with a U, 83 quadrupole couplings lay typically 10% from the measured ones, but small ones can be far off, and in four salts with nearly degenerate d orbitals Fe's Mössbauer splittings were mostly 1.6 to 3 times too large."}, "notes": ["The gradients are for atoms at rest. Vzz is the tensor's principal value of largest size. A coupling is the size of eQVzz/h, for the isotope's tabulated quadrupole moment Q (Stone, IAEA, INDC(NDS)-0833, 2021). A site's number counts its element's sites in the structure's order.", "The gradients are those of the magnetic state, whose order, uneven filling of the orbitals or slight distortion can give a site a gradient or an asymmetry that the structure's symmetry forbids. Where it makes a site's atoms differ, the largest is given. An NQR line leaves out the hyperfine field of that order, which would split it.", "The remaining notes are on the crystal's structure and ground state.", "A real form can lie above another if it is made at high pressure or temperature. DFT can also misrank two forms, as r²SCAN puts rutile above anatase, and hcp Co above bcc.", "Without a U, r²SCAN can turn an insulating sulfide or selenide with moments into a metal, as r²SCAN did GaV₄S₈ in our tests, though most such metals had no gap in HSE06 either.", "r²SCAN can give a metal moments that are too large, or that the real one lacks, and can choose the wrong order."], "caution": "Some of these results are doubtful; see the notes after them.", "values": {"sites": {"Ni1": {"Vzz_1e21_V_per_m2": -1.71, "asymmetry": 0.02, "Vzz_axis": "at 37° to its shortest bond (to Se)", "isotope": "61Ni", "quadrupole_coupling_size_MHz": 6.71, "highest_NQR_line_MHz": 3.36}, "Ni2": {"Vzz_1e21_V_per_m2": 0.3, "asymmetry": 0.12, "Vzz_axis": "at 52° to its shortest bond (to Se)", "isotope": "61Ni", "quadrupole_coupling_size_MHz": 1.16, "highest_NQR_line_MHz": 0.583}, "Se1": {"Vzz_1e21_V_per_m2": -6.92, "asymmetry": 0.64}, "Se2": {"Vzz_1e21_V_per_m2": -6.13, "asymmetry": 0.4}}}, "structure": {"cell": {"a": 12.334, "b": 3.637, "c": 6.22, "beta": 121.59}, "sites": [["Ni", "2a", 0, 0, 0], ["Ni", "4i", 0.2598, 0, 0.2464], ["Se", "4i", 0.1218, 0, 0.7851], ["Se", "4i", 0.3663, 0, 0.7075]], "relaxed_in": "r²SCAN", "starting_structure": "a measured one from the Crystallography Open Database"}, "ground_state": {"method": "r²SCAN", "program": "our DFT code", "energy_above_hull_meV_per_atom": 40, "magnetic_order": "ferrimagnetic"}, "notes_on_the_results": {"notes": ["By Löwdin's projections, Ni1's d orbitals hold 8.73 electrons, and dxy + dx²−y² − (dxz + dyz)/2 − dz² is −0.05, with z along the axis of Vzz; Ni2's d orbitals hold 8.69 electrons, and dxy + dx²−y² − (dxz + dyz)/2 − dz² is −0.02, with z along the axis of Vzz. These counts move charge from anions to cations, so they compare only between sites with like neighbours, and to about 0.03 electron. A positive imbalance makes Vzz more positive, but uneven p orbitals, which aren't counted, often outweigh it.", "The gradient at Ni1 and Ni2 is less sure than the known error says. In our repeats of gradients over 0.3 × 10²¹ V/m² that passed our other checks, our DFT code's and VASP's sizes differed by over a quarter at 17 of 48 sites of Ni and 12 of 44 of Ir, against 4% of all others.", "At Se1 and Se2, a coarser mesh of k-points may change the gradient by up to a quarter, or by 0.04 × 10²¹ V/m² where it is small.", "The remaining notes are on the crystal's structure and ground state.", "The crystal lies 40 meV per atom above another structure of this formula, one from the Materials Project in space group Fd-3m."]}, "run_times": {"this_property": ["Our DFT code, r²SCAN single point with electric field gradients, 2 runs (7 atoms, spin-polarised): 76 s (1,620 k-points) and 3.0 min (3,645 k-points) on 16 vCPUs (AMD EPYC).", "Our DFT code, r²SCAN single point (7 atoms, 768 k-points, spin-polarised): 49 s on 16 vCPUs (AMD EPYC).", "Together these used 81 vCPU-minutes."]}}